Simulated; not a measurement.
{"formula": "HfZrCSb", "space_group": "P-6m2", "property": "Bader charges", "method": {"name": "r²SCAN, with Bader's analysis of the density", "program": "our DFT code", "known_error": "In our tests on over 100 crystals, our DFT code's and VASP's mean charges of an element differed by 0.01 e in the median, and by about 0.3 e at most, in perchlorates, where our DFT code's match a calculation with all the electrons."}, "notes": ["A Bader charge is not an oxidation state: in a salt it's usually smaller, and in an alloy it also counts how the atoms share the space.", "Our own script averages the atoms' charges, and gives any maximum of the density on a bond between two like atoms of a non-metal or metalloid to those atoms.", "Electrons between the atoms, as in an electride, count as an atom's unless the density has a maximum there.", "The values leave out spin–orbit coupling."], "structure": {"cell": {"a": 3.442, "c": 13.791}, "sites": [["Hf", "2g", 0, 0, 0.3391], ["Zr", "2h", "1/3", "2/3", 0.164], ["C", "2i", "2/3", "1/3", 0.2554], ["Sb", "1a", 0, 0, 0], ["Sb", "1d", "1/3", "2/3", 0.5]], "relaxed_in": "r²SCAN", "starting_structure": "a calculated one from the Open Quantum Materials Database"}, "values": {"mean_charges_e": {"Hf": 1.72, "Zr": 1.63, "C": -2.24, "Sb": -1.1}, "mean_basin_volumes_Å3": {"Hf": 13.4, "Zr": 13.9, "C": 15.2, "Sb": 28.3}}, "ground_state": {"method": "r²SCAN", "program": "our DFT code", "energy_above_hull_meV_per_atom": 81, "magnetic_order": "none"}, "run_times": {"this_property": ["Our DFT code, r²SCAN single point with Bader charges (8 atoms, 784 k-points): 73 s on 4 vCPUs (Intel Xeon)."]}}